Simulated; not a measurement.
{"formula": "NiIr2Sn4", "space_group": "R-3m", "property": "optical response and colour of a metal", "method": {"name": "r²SCAN", "program": "dft", "known_error": "In our tests on 21 metals, its reflectance near 633 nm missed the measured one by 4 percentage points in the median, but by 19 to 28 in copper, TiN and AuAl₂, and in an earlier test by 38 in VN."}, "notes": ["The spectrum is that of independent particles, without local fields or spin–orbit coupling. The free electrons' damping isn't calculated, but taken as 0.1 eV. The transitions between bands are smeared by 0.1 eV, and their lifetimes, which would smooth peaks and dips, are left out.", "A reflectance is a flat surface's at normal incidence, and the colour is that of its mirror reflection in daylight. They and ε are means over polarisations. The film is free-standing and has that mean ε, and the sunlight is AM1.5G. The sphere is far smaller than the wavelength, and a value for a range is a mean over photon energy.", "The lowest plasmon is taken as the first energy at which ε₁ rises through zero with an ε₂ under 2, or under 5 if that zero is sharp. The strongest peak of energy loss can lie far higher. Over 8 eV ε₁ often grazes zero, so the plasmon can be many eV wide, and another zero could have counted. Its energy hasn't been tested against measurement."], "values": {"unscreened_plasma_energy_of_free_electrons_eV": 5.14, "least_unscreened_plasma_energy_over_polarisations_eV": 2.73, "polarisation_of_plasmon_and_onset": "across c", "lowest_plasmon_eV": 15.72, "interband_onset_eV": null, "reflectance_percent": {"450 nm": 50, "550 nm": 51, "633 nm": 50, "650 nm": 50}, "permittivity_at_633_nm": {"ε1": -0.25, "ε2": 16}, "interband_ε2": {"0.5 eV": 52, "0.75 eV": 48, "1 eV": 36, "1.25 eV": 23, "1.5 eV": 17, "2 eV": 16, "3 eV": 13, "5 eV": 9.4}, "plasmonic_quality_−ε1/ε2_at_633_nm": 0.02, "colour_CIELAB": {"L*": 76, "a*": 0, "b*": 1, "C*": 1}, "sunlight_absorbed_by_an_opaque_piece_percent": 41, "daylight_through_a_10_nm_film_percent": 28, "width_of_hyperbolic_range_eV": 0.0, "absorption_of_a_small_sphere_in_water_um2_per_um3": {"400 to 700 nm": 15, "700 to 1350 nm": 6.2}, "mean_interband_ε2_from_800_to_2500_nm": 35}, "structure": {"cell": {"a": 4.171, "c": 27.465}, "sites": [["Ni", "3a", 0, 0, 0], ["Ir", "6c", 0, 0, 0.0946], ["Sn", "6c", 0, 0, 0.1997], ["Sn", "6c", 0, 0, 0.3771]], "relaxed_in": "r²SCAN", "starting_structure": "a calculated one from the Alexandria database"}, "ground_state": {"method": "r²SCAN", "program": "dft", "energy_above_hull_meV_per_atom": 49, "magnetic_order": "none"}, "notes_on_the_results": {"notes": ["The free electrons' plasma energy is 5.14 eV (6.0 across c and 2.7 along c). The plasmon is given for light polarised across c, where the crystal conducts best. With the transitions between bands, the lowest plasmon lies at 15.72 eV, where that polarisation's ε₁ rises through zero and ε₂, with the free electrons' part, is 0.96.", "Up to 8 eV, the mean ε₂ of the transitions between bands has a local peak of 53 at 0.6 eV. For light polarised across c, the ε₂ of the transitions between bands is already over 1 at 0.3 eV, the lowest energy that is looked at, so no onset is given. A clear window, in which it stays under 1 just above the plasmon, is looked for only where the plasmon lies under 5 eV.", "At 633 nm, by axis, ε is −3.3 + 19i across c and 5.8 + 10i along c. Depending on the polarisation, it reflects 57% across c and 37% along c, a contrast of 20 points.", "The absorption of a small sphere of it in water has no strong, clear peak between 0.5 and 5 eV, but rises to 56 μm² per μm³ by 5 eV. The sphere's plasmon needs ε₁ near −3.5 and a small ε₂.", "From 1.50 eV to 4.63 eV, ε₁ is negative for one polarisation and positive for another, and that is the widest of several such stretches. But to count as hyperbolic it has to be larger in size than ε₂ in both, and no such range is 0.05 eV wide. Within that stretch it comes nearest at 2.24 eV, where ε is −4.4 + 17i across c and 9.0 + 11i along c."]}, "run_times": {"this_property": ["r²SCAN single point with independent-particle optics (7 atoms, 512 k-points, 112 bands, k·p interpolation between the k-points): 80 s on 4 vCPUs (AMD EPYC)."]}}